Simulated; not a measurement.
{"material": "amorphous SiO₂/largely crystalline HfO₂ with an oxide layer of 50% Ba and 50% Rb", "family": "dipole layers between amorphous silica and largely crystalline hafnia", "design": {"dopant": "Ba", "codopant": "Rb", "share": 50}, "added_cations_1e14_per_cm2": {"Ba": 3.63, "Rb": 3.63}, "method": "Learned potentials made this structure. NEP89 quenched the two films, and PET-MAD relaxed them, and then, with every mass set to 25 u, melted the middle of the stack at 5000 K, held it at 3200 K for 4.5 ps, cooled it to 1400 K in 9 ps and then to 100 K, and relaxed it. r²SCAN at 500 eV (PAW, Γ point, dipole correction) then relaxed it for up to 12 steps, towards 0.12 eV/Å. Atoms tagged 0 stayed where the potentials put them, and those tagged 2 moved as one body. The undoped stacks' and crystalline oxides' values were calculated beforehand in the DFT code, with the same PAW files. A threshold shift is the vacuum step of a blank, which is the same stack with a layer of HfO₂, less this stack's.", "check_against_measurements": "This method missed its check: for six elements, differences between mean shifts were 0.32 V off, where 0.25 was allowed and predicting no change gives 0.44. That supports a large change's direction, and not its size. The other quantities are unchecked. No measured shift was compared for Ba. No measured shift was compared for Rb.", "limits": "There is no silicon channel, gate metal or fixed charge, and the layer was put at the interface by hand. The potentials have no explicit long-range electrostatics. PET-MAD's energies favour large dipoles more than r²SCAN's do, so it probably exaggerates differences between layers. The slab's free faces can set its gap. The melt's height is fixed by an assumed volume for each oxide, which the added thickness mostly repeats.", "note": "This is one small glass. Its step scatters from glass to glass by 0.6 to 1.2 V, depending on the layer, so only the mean of many is a prediction. A state's shares are as the DFT code divides it among the atoms, and another division would give other shares.", "zero_of_the_shifts": "The blank only adds HfO₂ to HfO₂, which should shift nothing, yet its vacuum step lies 0.26 ± 0.05 V from that of the stack with no layer, for an unknown cause. So the zero of these shifts is unsure by about that much, and those from the blank were mostly more negative than the measured ones.", "threshold_shift_of_all_cells_V": {"mean": -1.64, "standard_error": 0.106, "cells": 126, "mean_from_the_stack_with_no_layer": -1.378}, "r2SCAN": {"vacuum_step_hafnia_less_silica_eV": 0.53, "slab_gap_eV": 3.163, "highest_filled_state_shares": {"Si": 0.03, "O": 0.95, "Hf": 0.0, "Rb": 0.02, "Ba": 0.0}, "lowest_empty_state_shares": {"Si": 0.31, "O": 0.65, "Hf": 0.0, "Rb": 0.01, "Ba": 0.04}, "threshold_shift_V": -2.058, "largest_force_left_eV_per_angstrom": 0.103, "dopants": {"Ba": {"effective_coordination_number": 5.86, "oxygen_bond_angstrom": 2.691, "share_of_its_oxygens_on_Si": 0.32, "share_of_its_oxygens_on_Hf": 0.8}, "Rb": {"effective_coordination_number": 5.98, "oxygen_bond_angstrom": 2.939, "share_of_its_oxygens_on_Si": 0.75, "share_of_its_oxygens_on_Hf": 0.4}}, "Si_O_Si_bridges": 43, "oxygens_on_one_Si": 11, "O_O_bonds": 0}, "structure_from_the_learned_potentials": {"cell_angstrom": [10.5, 10.5, 30.0], "elements": "Si O O O O O O O O O Si O Si O O Si Si Si O O O O Si O O O O O Si O O Si O O O Si Si O O O O O O O O Si O Si O O Si Si Si O Si Si Si Si O O Si O O Si O O O Si O O Si O O O Hf Hf Hf O O Hf Hf O O O O Hf O O O Hf O O Hf O O O Hf O O Hf Hf Hf O Hf O O O O Hf O Hf O O O Hf Hf O O O O Hf O Hf O Hf O O O O Hf O O O O O O O Hf O O O O Hf Hf Rb Ba O O Rb Rb Ba O Ba O O Rb O Ba", "tags": "10111111100010110000100100100100111111000100100010111111100011001100011121121111111122221112121212122121122122222111212221212212122211211121122211111111111111", "positions_angstrom": [[4.99, 2.967, 11.19], [1.604, 3.578, 8.878], [8.862, 1.533, 10.098], [1.91, 1.175, 9.728], [4.935, 2.822, 12.776], [8.359, 9.53, 9.929], [7.54, 0.488, 12.27], [3.303, 3.384, 10.847], [5.561, 9.671, 11.073], [5.848, 6.997, 9.241], [1.526, 3.075, 7.345], [8.261, 9.441, 5.614], [7.888, 1.826, 11.435], [1.726, 1.472, 7.28], [9.818, 7.896, 11.776], [0.63, 8.763, 12.141], [8.939, 3.014, 6.26], [4.393, 4.19, 7.287], [9.164, 0.213, 7.737], [5.529, 4.785, 6.228], [0.74, 2.854, 11.221], [5.599, 0.946, 6.442], [9.341, 0.075, 6.119], [10.417, 5.966, 15.006], [7.541, 5.536, 7.798], [2.897, 3.779, 6.681], [0.272, 4.005, 13.491], [0.413, 10.182, 5.857], [8.28, 0.438, 9.057], [1.972, 7.876, 12.134], [4.138, 5.215, 8.52], [7.196, 8.347, 6.246], [1.069, 5.697, 10.835], [7.388, 8.334, 12.108], [0.542, 9.393, 13.601], [0.632, 7.996, 17.269], [1.757, 10.057, 9.678], [6.675, 2.649, 10.877], [1.435, 9.415, 8.097], [3.192, 10.084, 6.209], [8.231, 4.339, 5.557], [8.851, 2.887, 12.242], [5.116, 2.912, 7.983], [6.744, 0.899, 8.772], [8.384, 6.895, 9.999], [7.1, 5.345, 6.238], [7.702, 2.66, 7.284], [7.386, 6.855, 8.742], [3.146, 9.599, 10.369], [7.171, 6.848, 5.558], [2.02, 2.712, 10.224], [4.773, 5.815, 9.897], [10.442, 2.722, 12.632], [5.492, 4.616, 10.683], [4.552, 10.392, 10.049], [8.503, 8.273, 10.95], [6.496, 9.695, 12.421], [1.708, 10.411, 6.841], [7.702, 8.119, 7.775], [9.097, 1.572, 5.468], [1.106, 5.083, 14.352], [2.233, 5.682, 13.294], [4.488, 10.1, 8.438], [6.295, 1.896, 7.581], [0.647, 9.728, 10.798], [0.21, 1.356, 13.327], [5.653, 8.899, 6.264], [4.717, 10.113, 6.829], [10.487, 3.394, 6.771], [4.569, 1.434, 10.425], [2.22, 6.306, 11.714], [3.676, 6.428, 10.935], [4.822, 6.083, 24.532], [0.956, 6.092, 20.884], [6.296, 5.255, 17.193], [6.261, 9.586, 23.005], [9.481, 5.358, 16.714], [8.104, 4.328, 18.055], [4.504, 5.673, 16.406], [0.446, 0.82, 20.257], [5.76, 7.838, 19.997], [9.191, 0.046, 20.054], [6.281, 2.59, 20.884], [6.238, 6.097, 20.901], [2.38, 6.085, 24.48], [1.01, 2.585, 23.0], [10.072, 9.585, 24.531], [5.146, 0.836, 22.714], [0.744, 1.393, 18.44], [0.044, 0.278, 15.035], [1.141, 9.548, 20.927], [10.395, 7.835, 22.717], [8.014, 2.378, 16.881], [5.147, 7.834, 22.718], [6.418, 7.345, 18.209], [10.396, 4.336, 22.716], [1.168, 2.754, 17.073], [2.38, 2.585, 24.473], [8.878, 5.52, 20.34], [8.926, 4.333, 24.109], [6.263, 2.585, 23.01], [2.802, 5.449, 17.364], [10.072, 6.084, 24.531], [2.236, 7.694, 20.25], [6.602, 9.585, 20.665], [5.146, 4.334, 22.717], [2.422, 0.832, 22.518], [0.486, 4.61, 18.263], [1.011, 6.086, 23.005], [2.38, 9.588, 24.478], [3.674, 4.332, 24.106], [7.631, 2.588, 24.487], [7.674, 4.33, 22.524], [9.788, 3.285, 16.324], [10.427, 4.359, 20.188], [7.301, 4.305, 20.153], [7.674, 0.84, 22.525], [1.041, 2.691, 20.881], [7.673, 7.834, 22.524], [4.821, 9.584, 24.529], [3.674, 0.833, 24.103], [2.892, 3.449, 17.825], [6.26, 6.084, 23.007], [1.552, 1.328, 15.736], [3.675, 7.833, 24.107], [7.631, 9.588, 24.478], [8.712, 0.794, 15.74], [2.424, 4.336, 22.519], [5.707, 4.451, 18.91], [8.925, 7.834, 24.108], [10.074, 2.583, 24.529], [10.395, 0.834, 22.713], [9.734, 7.172, 17.581], [3.056, 6.119, 19.207], [4.821, 2.582, 24.532], [7.194, 1.259, 18.317], [1.116, 8.402, 18.755], [7.484, 1.006, 20.254], [7.631, 6.086, 24.48], [3.977, 8.53, 20.001], [6.606, 3.456, 16.092], [2.423, 7.834, 22.523], [1.011, 9.585, 23.004], [8.926, 0.834, 24.108], [6.91, 4.764, 13.398], [7.668, 8.714, 16.145], [1.818, 7.08, 16.652], [0.146, 9.218, 16.341], [4.205, 2.719, 15.272], [3.154, 0.622, 12.939], [9.718, 4.565, 9.907], [7.744, 6.07, 15.99], [3.734, 3.576, 20.314], [8.872, 2.823, 20.227], [5.819, 9.556, 13.841], [3.595, 7.873, 14.58], [1.861, 4.395, 15.636], [9.24, 7.975, 20.255]]}, "structure_after_r2SCAN": {"cell_angstrom": [10.5, 10.5, 30.0], "elements": "Si O O O O O O O O O Si O Si O O Si Si Si O O O O Si O O O O O Si O O Si O O O Si Si O O O O O O O O Si O Si O O Si Si Si O Si Si Si Si O O Si O O Si O O O Si O O Si O O O Hf Hf Hf O O Hf Hf O O O O Hf O O O Hf O O Hf O O O Hf O O Hf Hf Hf O Hf O O O O Hf O Hf O O O Hf Hf O O O O Hf O Hf O Hf O O O O Hf O O O O O O O Hf O O O O Hf Hf Rb Ba O O Rb Rb Ba O Ba O O Rb O Ba", "tags": "10111111100010110000100100100100111111000100100010111111100011001100011121121111111122221112121212122121122122222111212221212212122211211121122211111111111111", "positions_angstrom": [[5.055, 3.002, 11.19], [1.604, 3.578, 8.878], [8.894, 1.567, 10.053], [1.935, 1.177, 9.724], [5.043, 2.842, 12.773], [8.385, 9.539, 9.93], [7.59, 0.581, 12.216], [3.34, 3.356, 10.845], [5.68, 9.671, 10.934], [5.848, 6.997, 9.241], [1.526, 3.075, 7.345], [8.261, 9.441, 5.614], [7.965, 1.919, 11.405], [1.726, 1.472, 7.28], [9.819, 7.885, 11.767], [0.643, 8.743, 12.127], [8.939, 3.014, 6.26], [4.393, 4.19, 7.287], [9.164, 0.213, 7.737], [5.529, 4.785, 6.228], [0.75, 2.89, 11.165], [5.599, 0.946, 6.442], [9.341, 0.075, 6.119], [10.958, 5.973, 14.939], [7.541, 5.536, 7.798], [2.897, 3.779, 6.681], [0.57, 3.926, 13.509], [0.413, 10.182, 5.857], [8.28, 0.438, 9.057], [1.973, 7.851, 12.111], [4.138, 5.215, 8.52], [7.196, 8.347, 6.246], [1.122, 5.731, 10.729], [7.414, 8.446, 12.17], [0.553, 9.368, 13.582], [1.337, 8.045, 17.147], [1.785, 10.058, 9.686], [6.757, 2.746, 10.832], [1.435, 9.415, 8.097], [3.192, 10.084, 6.209], [8.231, 4.339, 5.557], [8.944, 2.95, 12.25], [5.116, 2.912, 7.983], [6.744, 0.899, 8.772], [8.336, 6.914, 10.035], [7.1, 5.345, 6.238], [7.702, 2.66, 7.284], [7.386, 6.855, 8.742], [3.181, 9.636, 10.392], [7.171, 6.848, 5.558], [2.047, 2.718, 10.214], [4.788, 5.84, 9.867], [10.546, 2.732, 12.622], [5.473, 4.654, 10.692], [4.586, 10.417, 10.035], [8.494, 8.302, 10.977], [6.504, 9.83, 12.344], [1.708, 10.411, 6.841], [7.702, 8.119, 7.775], [9.097, 1.572, 5.468], [1.535, 5.005, 14.242], [2.521, 5.6, 13.077], [4.488, 10.1, 8.438], [6.295, 1.896, 7.581], [0.666, 9.703, 10.781], [0.317, 1.326, 13.229], [5.653, 8.899, 6.264], [4.717, 10.113, 6.829], [10.487, 3.394, 6.771], [4.66, 1.457, 10.42], [2.283, 6.324, 11.605], [3.703, 6.549, 10.816], [5.715, 6.197, 24.393], [1.792, 6.195, 20.745], [6.925, 5.31, 17.097], [7.153, 9.7, 22.866], [10.155, 5.372, 16.695], [8.758, 4.355, 17.949], [5.203, 5.819, 16.223], [1.313, 0.903, 20.103], [6.593, 7.96, 19.918], [10.053, 0.16, 19.815], [7.133, 2.702, 20.763], [7.128, 6.222, 20.778], [3.273, 6.199, 24.342], [1.903, 2.699, 22.861], [10.965, 9.699, 24.392], [6.039, 0.95, 22.575], [1.734, 1.408, 18.302], [0.475, 0.33, 14.992], [1.996, 9.637, 20.776], [11.288, 7.949, 22.578], [8.621, 2.464, 16.832], [6.04, 7.948, 22.579], [7.19, 7.424, 18.136], [11.289, 4.45, 22.577], [1.909, 2.784, 16.89], [3.273, 2.7, 24.334], [9.715, 5.611, 20.106], [9.819, 4.448, 23.97], [7.156, 2.699, 22.871], [3.495, 5.489, 17.156], [10.965, 6.199, 24.392], [3.055, 7.769, 20.071], [7.468, 9.697, 20.548], [6.039, 4.448, 22.578], [3.314, 0.947, 22.379], [1.262, 4.641, 18.127], [1.904, 6.2, 22.866], [3.273, 9.703, 24.339], [4.567, 4.447, 23.967], [8.524, 2.702, 24.348], [8.567, 4.445, 22.386], [10.449, 3.268, 16.309], [11.27, 4.459, 20.081], [8.097, 4.429, 20.035], [8.566, 0.954, 22.386], [1.887, 2.784, 20.736], [8.566, 7.949, 22.385], [5.714, 9.698, 24.39], [4.567, 0.947, 23.964], [3.673, 3.493, 17.565], [7.153, 6.198, 22.868], [2.082, 1.372, 15.483], [4.568, 7.947, 23.968], [8.524, 9.702, 24.339], [9.197, 0.808, 15.741], [3.317, 4.451, 22.38], [6.427, 4.59, 18.864], [9.818, 7.948, 23.969], [10.967, 2.698, 24.39], [11.288, 0.948, 22.574], [10.453, 7.212, 17.512], [3.785, 6.19, 18.97], [5.714, 2.696, 24.393], [7.85, 1.358, 18.27], [1.916, 8.468, 18.591], [8.361, 1.124, 20.158], [8.524, 6.2, 24.341], [4.799, 8.597, 19.852], [7.165, 3.483, 16.035], [3.316, 7.949, 22.384], [1.904, 9.699, 22.865], [9.819, 0.948, 23.969], [6.795, 4.848, 13.465], [8.48, 8.636, 16.226], [2.456, 7.112, 16.452], [0.774, 9.291, 16.288], [5.144, 1.832, 15.322], [3.193, 0.827, 12.879], [9.735, 4.602, 9.898], [8.414, 6.088, 15.956], [4.534, 3.534, 20.126], [9.705, 2.916, 20.086], [5.679, 9.869, 13.675], [3.988, 7.806, 14.264], [2.446, 4.394, 15.45], [10.076, 8.079, 20.176]]}, "run_times": ["melt and quench of 2 cells with the learned potential PET-MAD, 64 runs (158 atoms): 2,030 to 7,822 s each on 4 vCPUs (AMD EPYC, Intel Xeon).", "r²SCAN relaxation, 126 runs (158 atoms): 132 to 1,208 s each on 16 vCPUs (AMD EPYC, Intel Xeon).", "HSE06 single point, 4 runs (158 atoms): 403 to 913 s each on 16 vCPUs (AMD EPYC, Intel Xeon)."]}